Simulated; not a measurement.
{"formula": "BP", "space_group": "F-43m", "property": "the elastic constants, and the bulk, shear and Young's moduli, in a hybrid", "method": {"name": "small strains in a hybrid, starting from the crystal as relaxed in r²SCAN0", "program": "dft", "run_in": "r²SCAN0", "as_run": ["The DFT code strained the relaxed crystal in r²SCAN0. Its stresses are corrected for a coarse k-mesh by runs of r²SCAN."], "in_general": "The crystal is strained slightly along each independent direction, in the hybrid that relaxed it and its own magnetic order. Each cell's atoms are relaxed on a coarse k-mesh, and r²SCAN's change of stress on a fine one corrects for that, except in a magnetic or correlated insulator, or where a strain nearly closes r²SCAN's gap. The moduli are Hill's means at 0 K. The DFT code relaxes the crystal and each strained cell's atoms, and gives the stresses. Our own scripts combine them and fit the constants."}, "notes": ["The DFT code strained the relaxed crystal in r²SCAN0. Its stresses are corrected for a coarse k-mesh by runs of r²SCAN."], "structure": {"cell": {"a": 4.52}, "sites": [["B", "4a", 0, 0, 0], ["P", "4c", 0.25, 0.25, 0.25]], "relaxed_in": "r²SCAN0", "starting_structure": "a measured one from the Crystallography Open Database"}, "values": {"bulk_modulus_in_GPa": 178, "shear_modulus_in_GPa": 182, "Young's_modulus_in_GPa": 408}, "notes_on_the_results": {"notes": ["Elastic constants in GPa (atoms relaxed under strains of about 1%): C₁₁ = 379, C₁₂ = 77.4, C₄₄ = 207.", "A polycrystal, by Hill's mean: bulk modulus 178 GPa, shear modulus 182 GPa, Young's modulus 408 GPa, Poisson's ratio 0.12.", "Held at the hybrid's lattice and not its own, and with its atoms relaxed, r²SCAN gives a bulk modulus of 177 GPa and a shear modulus of 177 GPa."]}, "run_times": {"this_calculation": ["r²SCAN relaxation in a fixed cell for the elastic constants, 3 runs (2 atoms, 9×9×9 k-mesh): from 2 s (1 step) to 9 s (3 steps) on 4 vCPUs (AMD EPYC), summing to 19 s.", "r²SCAN0 relaxation in a fixed cell for the elastic constants, 2 runs (2 atoms, 6×6×6 k-mesh, 2 steps): 11 to 13 s each on 16 vCPUs (AMD EPYC).", "r²SCAN single point for the elastic constants, 4 runs (2 atoms): from 1 s (6×6×6 k-mesh) to 2 s (9×9×9 k-mesh) on 4 vCPUs, summing to 7 s.", "Together these used 8.1 vCPU-minutes."]}}